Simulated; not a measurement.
{"formula": "Ba2Sc2Bi2S", "space_group": "I4/mmm", "property": "surface energy and work function", "of": {"face": "(1 0 3)", "terminations": ["ScS, with Bi at 0.57 Å beneath it as cut", "Bi, with Ba2Sc at 1.34 Å beneath it as cut"]}, "method": {"name": "r²SCAN+rVV10 on a slab", "program": "dft", "known_error": "In our r²SCAN tests on four faces of Fe and Ni, work functions were 0.25 to 1.0 eV too low, and Fe's mean surface energy matched measurement; other magnets' are untested."}, "notes": ["The slab was started in the crystal's magnetic order, and no other was tried at the face.", "The surface stress is rough: in our test on one face of a metal, it went from 0.8 to 1.9 N/m with the mesh and the thickness.", "The slab's two sides differ, so its energy and stress are their means, and any pair of numbers is in the order of the terminations.", "The slab is bare and stoichiometric. A learned potential (PET-OMat) chose its cut and starting positions, from which r²SCAN+rVV10 relaxed it, with its middle held. A reconstruction may have been missed, and no other thickness was tried.", "The values leave out spin–orbit coupling."], "caution": "Some of these results are doubtful; see the notes after them.", "values": {"mean_surface_energy_J_per_m2": 0.73, "work_function_eV": [3.16, 3.22], "mean_tensile_surface_stress_averaged_over_directions_N_per_m": 0.3, "outer_atoms_move_out_from_slab_middle_A": [{"Sc": -0.22, "S": 0.14}, {"Bi": -0.19}]}, "structure": {"cell": {"a": 4.948, "c": 17.868}, "sites": [["Ba", "4e", 0, 0, 0.1732], ["Sc", "4c", 0, 0.5, 0], ["Bi", "4e", 0, 0, 0.383], ["S", "2a", 0, 0, 0]], "relaxed_in": "r²SCAN+rVV10", "starting_structure": "a calculated one from the Alexandria database", "slab": {"atoms": 21, "thickness_A": 11.4, "surface_cell": {"a": 4.95, "b": 11.88, "gamma": 102.0}}}, "ground_state": {"method": "r²SCAN+rVV10", "program": "dft", "energy_above_hull_meV_per_atom": 21, "magnetic_order": "ferromagnetic", "kind_of_order_is_decided_in_this_method": false}, "notes_on_the_results": {"notes": ["Those differ slightly, which adds to the error of any difference between the runs, and can by itself fail a check.", "The cut breaks 10.4 Ba–Bi (3.64 to 3.75 Å), 3.5 Sc–Bi (3.24 Å), 3.5 Sc–Sc (3.50 Å), 1.7 Ba–S (3.10 Å) and 1.7 Sc–S (2.47 Å) bonds per nm², for the two new faces together.", "Another cut of this face gives 0.76 J/m², as the mean of its two sides.", "Another cut of this face gives 0.73 J/m².", "The remaining notes are on the crystal's structure and ground state.", "The magnetic order is undecided, since the lowest states are too close to rank with confidence. DFT often gives a metal weak moments that the real one lacks, so this one's may not be real."]}, "run_times": {"this_property": ["The learned potential PET-OMat, first guess at the structure, which DFT may not use (7 atoms): 9 s on 4 vCPUs (Intel Xeon).", "The learned potential PET-OMat, screening and relaxations of candidate slabs, 3 runs (at most 96 atoms): from 40 s (1 face) to 2.1 min (13 faces) on 16 vCPUs (AMD EPYC), summing to 3.6 min.", "r²SCAN+rVV10 relaxation in a fixed cell, 7 runs (spin-polarised, cell with vacuum): from 23 s (14 atoms, 64 k-points, 5 steps) to 8.5 min (21 atoms, 32 k-points, 7 steps) on 16 vCPUs, summing to 29 min.", "r²SCAN+rVV10 single point (14 atoms, 121 k-points, spin-polarised, cell with vacuum): 2.7 min on 16 vCPUs (Intel Xeon).", "r²SCAN+rVV10 single point, 11 runs (spin-polarised): from 62 s (7 atoms, 968 k-points) to 3.9 min (21 atoms, 55 k-points, cell with vacuum) on 16 vCPUs, summing to 25 min.", "Together these used 16 vCPU-hours.", "These runs were for 7 cuts of its faces together."]}}